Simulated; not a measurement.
{"formula": "RhGeTe3", "space_group": "R-3", "property": "point defect", "of": {"defect": "I on Te's site"}, "method": {"name": "HSE06 supercell at one k-point, with the atoms held where r²SCAN+rVV10 left them after a search in PBEsol, and corrected for its size", "program": "VASP 6.6.1, with our DFT code for the band gap and the permittivities, and pydefect 0.10.1 for the correction"}, "notes": ["Charges from +1 to −1 were calculated, in a supercell of 50 atoms whose images lie 10.3 Å apart. There, at one mean-value k-point, away from Γ, VASP relaxed eleven defect structures with PBEsol, and then, with r²SCAN+rVV10, the best at each charge that the defect held. A relaxation stops, often at its first step in the second functional, once it is predicted to gain under 4 meV more in the first or 8 meV in the second, and that gain is counted. One that runs out of steps may have up to 50 meV left. The size correction (after Kumagai and Oba) uses a static permittivity of 12 to 21 by axis.", "This method can miss carriers that trap themselves on low-spin Co in its oxides, so it may miss one on Rh here, and a shallow level may in truth be deep.", "Only the nearest neighbours are listed, so longer bonds may be left out.", "A shallow level's depth isn't the hybrid's own, since the model takes its mass and permittivity from the study in r²SCAN.", "The remaining notes are on the crystal's structure and ground state.", "With spin–orbit coupling a gap in r²SCAN+rVV10 is usually too narrow, so it needn't be nearer the real one than the gap without."], "caution": "The crystal's structure or ground state is in some doubt; see the notes after the results.", "structure": {"cell": {"a": 6.815, "c": 19.986}, "sites": [["Rh", "6c", 0, 0, 0.1652], ["Ge", "6c", 0, 0, 0.4403], ["Te", "18f", 0.0042, 0.3801, 0.4192]], "relaxed_in": "r²SCAN+rVV10", "starting_structure": "a calculated one from the Alexandria database"}, "values": {"host_band_gap_eV": 0.6, "stable_charges": [1, 0], "transition_levels": [{"charges": "+1/0", "above_valence_band_eV": 0.58, "below_conduction_band_eV": 0.01, "kind": "shallow donor"}]}, "ground_state": {"method": "r²SCAN+rVV10", "program": "our DFT code", "energy_above_hull_meV_per_atom": 26, "magnetic_order": "none"}, "notes_on_the_results": {"notes": ["VASP then ran HSE06 on three of the defect's structures and on the perfect cell, with the atoms held. Those are the states that were stable in r²SCAN or might become so, and the hybrid hasn't tested any other charge. The valence-band top is the perfect cell's highest level, moved by r²SCAN's step from its k-point to the true top, and the gap of 0.6 eV is HSE06's by our DFT code. These values leave out spin–orbit coupling, which narrows the ground state's gap by 0.20 eV.", "As the Fermi level rises through the gap, the defect's charge goes from +1 to 0. (+1/0) is shallow: no deeper state of its electron was found, and a hydrogen-like model with a calculated band mass of 0.3 free-electron masses binds it by roughly 0.014 eV. No negative state was found to be stable in the gap (though the crossing (+1/−1) lies only 0.03 eV inside the conduction band).", "Counting from the valence-band top, the study from r²SCAN+rVV10's energies, in the same gap, has (+1/0) at 0.54 eV; (0/−1) at 0.55 eV.", "At a charge of +1, it has 1 Ge at 2.71 Å and 2 Rh at 2.76 Å, where Te had 1 Ge at 2.61 Å and 2 Rh at 2.68 Å.", "The remaining notes are on the crystal's structure and ground state.", "In r²SCAN+rVV10, a gap as narrow as this crystal's is often half the real one, or less."], "on_the_method": {"known_error": "Twenty donors' levels were 0.13 eV from measured ones on average, but the eight deeper than 0.1 eV were 0.3 off and the worst 1.2."}}, "run_times": {"this_property": ["Our DFT code, r²SCAN single point, 2 runs (10 atoms): 9 s (50 k-points) and 17 s (196 k-points) on 4 vCPUs (AMD EPYC).", "Our DFT code, r²SCAN single point with band energies (10 atoms, 98 k-points, bands at 91 k-points): 9 s on 16 vCPUs (AMD EPYC).", "Our DFT code, r²SCAN single point with band energies, 4 runs (10 atoms, 98 k-points): from 13 s (bands at 15 k-points) to 21 s (bands at 45 k-points) on 4 vCPUs (AMD EPYC), summing to 65 s.", "Our DFT code, HSE06 single point with band energies (10 atoms, 4×4×4 k-mesh, bands at 3 k-points): 2.5 min on 16 vCPUs (Intel Xeon).", "Our DFT code, HSE06 single point (10 atoms, 4×4×4 k-mesh): 84 s on 16 vCPUs (Intel Xeon).", "Our DFT code, r²SCAN single point with band energies (10 atoms, 81 k-points, bands at 4 k-points): 15 s on 4 vCPUs (Intel Xeon).", "Our DFT code, r²SCAN DFPT Γ-point phonons, permittivity and Born charges with their ground state (10 atoms, 196 k-points, further k-points of its own for the field's response): 5.4 min on 16 vCPUs (Intel Xeon).", "pydefect, finite-size charge corrections, 12 runs: 2 s each on 4 vCPUs (AMD EPYC), summing to 24 s.", "Its runs, timed or not, include those on the perfect crystal, and the semilocal search for the defect's structures."]}}